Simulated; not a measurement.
{"formula": "La2Pt9Al16", "space_group": "Immm", "property": "electric field gradients and quadrupole couplings", "method": {"name": "r²SCAN", "program": "dft", "known_error": "These runs use's own PAW data, which differ from the ground state's."}, "notes": ["The gradients are for atoms at rest. Vzz is the tensor's principal value of largest size. A coupling is the size of eQVzz/h, for the isotope's tabulated quadrupole moment Q (Stone, IAEA, INDC(NDS)-0833, 2021). A site's number counts its element's sites in the structure's order.", "Spin–orbit coupling is left out, which can move the gradients at and beside Pt. In our tests it moved some heavy elements' by next to nothing, and Bi's in Bi₂Se₃ by over half."], "caution": "Some of these results are doubtful; see the notes after them.", "structure": {"cell": {"a": 4.165, "b": 11.988, "c": 18.302}, "sites": [["La", "4i", 0, 0, 0.2278], ["Pt", "2a", 0, 0, 0], ["Pt", "4h", 0, 0.2485, 0.5], ["Pt", "4j", 0.5, 0, 0.3766], ["Pt", "8l", 0, 0.3126, 0.3409], ["Al", "4g", 0, 0.3862, 0], ["Al", "4j", 0.5, 0, 0.0856], ["Al", "8l", 0, 0.1179, 0.3928], ["Al", "8l", 0, 0.1717, 0.0786], ["Al", "8l", 0, 0.3066, 0.2039]], "relaxed_in": "r²SCAN", "starting_structure": "a guess, made by putting other elements into another crystal's structure, and relaxing or resizing it with learned potentials"}, "values": {"sites": {"La": {"Vzz_1e21_V_per_m2": -9.2, "asymmetry": 0.05, "isotope": "139La", "quadrupole_coupling_size_MHz": 45.8, "highest_NQR_line_MHz": 9.81}, "Pt1": {"Vzz_1e21_V_per_m2": -19.8, "asymmetry": 0.77, "Vzz_axis": "along c"}, "Pt2": {"Vzz_1e21_V_per_m2": 15.1, "asymmetry": 0.53, "Vzz_axis": "along b"}, "Pt3": {"Vzz_1e21_V_per_m2": -1.06, "asymmetry": 0.27, "Vzz_axis": "along c"}, "Pt4": {"Vzz_1e21_V_per_m2": 7.69, "asymmetry": 0.11, "Vzz_axis": "towards a neighbouring Al"}, "Al1": {"Vzz_1e21_V_per_m2": -1.19, "asymmetry": 0.78, "isotope": "27Al", "quadrupole_coupling_size_MHz": 4.22, "highest_NQR_line_MHz": 1.16}, "Al2": {"Vzz_1e21_V_per_m2": 0.46, "asymmetry": 0.79, "isotope": "27Al", "quadrupole_coupling_size_MHz": 1.65, "highest_NQR_line_MHz": 0.45}, "Al3": {"Vzz_1e21_V_per_m2": 1.79, "asymmetry": 0.52, "isotope": "27Al", "quadrupole_coupling_size_MHz": 6.33, "highest_NQR_line_MHz": 1.81}, "Al4": {"Vzz_1e21_V_per_m2": 2.53, "asymmetry": 0.22, "isotope": "27Al", "quadrupole_coupling_size_MHz": 8.97, "highest_NQR_line_MHz": 2.66}, "Al5": {"Vzz_1e21_V_per_m2": -0.88, "asymmetry": 0.22, "isotope": "27Al", "quadrupole_coupling_size_MHz": 3.12, "highest_NQR_line_MHz": 0.927}}}, "ground_state": {"method": "r²SCAN", "program": "dft", "energy_above_hull_meV_per_atom": 0, "magnetic_order": "none"}, "notes_on_the_results": {"notes": ["At Pt2, a coarser mesh of k-points changes the gradient by 10%.", "At Pt3, a coarser mesh of k-points changes the gradient by 20%.", "At Pt4, a coarser mesh of k-points changes the gradient by 8%.", "By Löwdin's projections in the DFT code, Pt1's d orbitals hold 9.08 electrons, and dxy + dx²−y² − (dxz + dyz)/2 − dz² is +0.04, with z along the axis of Vzz; Pt2's d orbitals hold 9.04 electrons, and dxy + dx²−y² − (dxz + dyz)/2 − dz² is −0.03, with z along the axis of Vzz; Pt4's d orbitals hold 9.01 electrons, and dxy + dx²−y² − (dxz + dyz)/2 − dz² is +0.02, with z along the axis of Vzz. These counts move charge from anions to cations, so they compare only between sites with like neighbours, and to about 0.03 electron. A positive imbalance makes Vzz more positive, but uneven p orbitals, which aren't counted, often outweigh it.", "The gradient at Pt1, Pt2, Pt3 and Pt4 is what is left of large parts that cancel.", "At La, Al1, Al2, Al3, Al4 and Al5, a coarser mesh of k-points may change the gradient by up to a quarter, or by 0.04 × 10²¹ V/m² where it is small.", "We haven't compared a gradient at Pt1, Pt2, Pt3 and Pt4 with measurement, so the known error doesn't cover it."]}, "run_times": {"this_property": ["r²SCAN single point with electric field gradients (27 atoms, 216 k-points): 67 s on 4 vCPUs (Intel Xeon).", "r²SCAN single point with electric field gradients on a coarser k-mesh as a check (27 atoms, 144 k-points): 91 s on 4 vCPUs (Intel Xeon).", "r²SCAN single point (27 atoms, 216 k-points): 29 s on 16 vCPUs (AMD EPYC).", "Together these used 18 vCPU-minutes."]}}